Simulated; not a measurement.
{"formula": "Ag2MgInF7", "space_group": "Imma", "property": "infrared spectrum", "method": {"name": "r²SCAN, from the harmonic vibrations at Γ and the Born charges", "program": "dft", "known_error": "In our tests of r²SCAN on 200 measured infrared and Raman lines of 41 crystals, half of the frequencies were within 1.6% and nine in ten within 7%, soft ones worst, but no intensity was compared with a measurement."}, "notes": ["By symmetry, the optical modes are 6Ag + 4B1g + 5B2g + 6B3g, seen in Raman spectra alone; 13B1u + 11B2u + 10B3u, seen in infrared spectra alone; and 8Au, seen in neither.", "The lines are at their harmonic, transverse frequencies, and a negative one is imaginary. Stability away from Γ wasn't calculated. Intensities are areas, averaged over directions and for a mole of the formula as it's written. A relative one has the largest as 100, and is null where symmetry forbids the line. Brackets give the direction of the field that is absorbed. Only the main shares of the kinetic energy are given. A line with no motion named may still stretch bonds.", "The remaining notes are on the crystal's structure and ground state.", "r²SCAN puts Cu's and Ag's filled d levels too high, so such a compound's gap is typically 1 to 2 eV too narrow, and can close."], "caution": "Some of these results are doubtful; see the notes after them.", "values": {"infrared_active_lines": 34, "strongest_line_cm-1": 486, "its_intensity_km_per_mol": 294, "total_intensity_km_per_mol": 2331, "highest_polar_longitudinal_frequency_cm-1": 588, "lines": [{"frequency_cm-1": -14, "symmetry": "B1u (∥ c)", "relative_intensity": 5, "raman_active": false, "kinetic_energy": "Ag 88%"}, {"frequency_cm-1": -13, "symmetry": "B3u (∥ a)", "relative_intensity": 0, "raman_active": false, "kinetic_energy": "Ag 98%"}, {"frequency_cm-1": 13, "symmetry": "B2u (∥ b)", "relative_intensity": 5, "raman_active": false, "kinetic_energy": "Ag 83%"}, {"frequency_cm-1": 36, "symmetry": "B1g", "relative_intensity": null, "raman_active": true, "kinetic_energy": "F 100%"}, {"frequency_cm-1": 37, "symmetry": "B1u (∥ c)", "relative_intensity": 7, "raman_active": false, "kinetic_energy": "Ag 87%"}, {"frequency_cm-1": 49, "symmetry": "Au", "relative_intensity": null, "raman_active": false, "kinetic_energy": "Ag 67%, In 19%"}, {"frequency_cm-1": 53, "symmetry": "B2u (∥ b)", "relative_intensity": 0, "raman_active": false, "kinetic_energy": "Ag 41%, In 40%, F 17%"}, {"frequency_cm-1": 58, "symmetry": "B3u (∥ a)", "relative_intensity": 1, "raman_active": false, "kinetic_energy": "Ag 78%, F 19%"}, {"frequency_cm-1": 62, "symmetry": "B1u (∥ c)", "relative_intensity": 0, "raman_active": false, "kinetic_energy": "Ag 66%, F 17%, In 17%"}, {"frequency_cm-1": 62, "symmetry": "Au", "relative_intensity": null, "raman_active": false, "kinetic_energy": "Ag 91%"}, {"frequency_cm-1": 68, "symmetry": "B2u (∥ b)", "relative_intensity": 5, "raman_active": false, "kinetic_energy": "Ag 55%, F 28%"}, {"frequency_cm-1": 84, "symmetry": "B3g", "relative_intensity": null, "raman_active": true, "kinetic_energy": "F 100%"}, {"frequency_cm-1": 95, "symmetry": "B1u (∥ c)", "relative_intensity": 7, "raman_active": false, "kinetic_energy": "F 36%, Ag 33%, In 21%"}, {"frequency_cm-1": 105, "symmetry": "B3u (∥ a)", "relative_intensity": 6, "raman_active": false, "kinetic_energy": "F 45%, Ag 39%"}, {"frequency_cm-1": 113, "symmetry": "B3u (∥ a)", "relative_intensity": 3, "raman_active": false, "kinetic_energy": "F 49%, Ag 27%"}, {"frequency_cm-1": 115, "symmetry": "B2u (∥ b)", "relative_intensity": 0, "raman_active": false, "kinetic_energy": "F 68%, Ag 23%"}, {"frequency_cm-1": 120, "symmetry": "B3g", "relative_intensity": null, "raman_active": true, "kinetic_energy": "F 100%"}, {"frequency_cm-1": 121, "symmetry": "B1u (∥ c)", "relative_intensity": 30, "raman_active": false, "kinetic_energy": "In 50%, F 34%"}, {"frequency_cm-1": 122, "symmetry": "Au", "relative_intensity": null, "raman_active": false, "kinetic_energy": "In 44%, Ag 32%, F 18%"}, {"frequency_cm-1": 137, "symmetry": "B2u (∥ b)", "relative_intensity": 42, "raman_active": false, "kinetic_energy": "F 40%, In 37%, Ag 23%"}, {"frequency_cm-1": 138, "symmetry": "B1u (∥ c)", "relative_intensity": 2, "raman_active": false, "kinetic_energy": "F 54%, Ag 36%"}, {"frequency_cm-1": 155, "symmetry": "B1g", "relative_intensity": null, "raman_active": true, "kinetic_energy": "F 100%"}, {"frequency_cm-1": 156, "symmetry": "B2g", "relative_intensity": null, "raman_active": true, "kinetic_energy": "F 100%"}, {"frequency_cm-1": 157, "symmetry": "Au", "relative_intensity": null, "raman_active": false, "kinetic_energy": "F 97%"}, {"frequency_cm-1": 158, "symmetry": "Ag", "relative_intensity": null, "raman_active": true, "kinetic_energy": "F 100%"}, {"frequency_cm-1": 165, "symmetry": "Ag", "relative_intensity": null, "raman_active": true, "kinetic_energy": "F 100%"}, {"frequency_cm-1": 177, "symmetry": "B2u (∥ b)", "relative_intensity": 0, "raman_active": false, "kinetic_energy": "F 69%, In 19%"}, {"frequency_cm-1": 184, "symmetry": "B1u (∥ c)", "relative_intensity": 14, "raman_active": false, "kinetic_energy": "F 50%, In 29%, Ag 20%"}, {"frequency_cm-1": 186, "symmetry": "B3u (∥ a)", "relative_intensity": 7, "raman_active": false, "kinetic_energy": "F 40%, Mg 34%, In 25%"}, {"frequency_cm-1": 187, "symmetry": "B3g", "relative_intensity": null, "raman_active": true, "kinetic_energy": "F 100%"}, {"frequency_cm-1": 201, "symmetry": "B1g", "relative_intensity": null, "raman_active": true, "kinetic_energy": "F 100%"}, {"frequency_cm-1": 202, "symmetry": "Au", "relative_intensity": null, "raman_active": false, "kinetic_energy": "F 88%"}, {"frequency_cm-1": 204, "symmetry": "B2g", "relative_intensity": null, "raman_active": true, "kinetic_energy": "F 100%"}, {"frequency_cm-1": 206, "symmetry": "B3u (∥ a)", "relative_intensity": 58, "raman_active": false, "kinetic_energy": "F 82%"}, {"frequency_cm-1": 219, "symmetry": "Au", "relative_intensity": null, "raman_active": false, "kinetic_energy": "F 76%, Mg 17%"}, {"frequency_cm-1": 234, "symmetry": "B2u (∥ b)", "relative_intensity": 73, "raman_active": false, "kinetic_energy": "F 69%"}, {"frequency_cm-1": 245, "symmetry": "B3u (∥ a)", "relative_intensity": 42, "raman_active": false, "kinetic_energy": "F 69%, Mg 30%"}, {"frequency_cm-1": 248, "symmetry": "B1u (∥ c)", "relative_intensity": 7, "raman_active": false, "kinetic_energy": "F 82%"}, {"frequency_cm-1": 254, "symmetry": "B2u (∥ b)", "relative_intensity": 0, "raman_active": false, "kinetic_energy": "F 95%"}, {"frequency_cm-1": 270, "symmetry": "Ag", "relative_intensity": null, "raman_active": true, "kinetic_energy": "F 100%"}, {"frequency_cm-1": 271, "symmetry": "B2g", "relative_intensity": null, "raman_active": true, "kinetic_energy": "F 100%"}, {"frequency_cm-1": 278, "symmetry": "B1u (∥ c)", "relative_intensity": 1, "raman_active": false, "kinetic_energy": "F 98%"}, {"frequency_cm-1": 295, "symmetry": "B3g", "relative_intensity": null, "raman_active": true, "kinetic_energy": "F 100%"}, {"frequency_cm-1": 299, "symmetry": "Ag", "relative_intensity": null, "raman_active": true, "kinetic_energy": "F 100%"}, {"frequency_cm-1": 368, "symmetry": "B2u (∥ b)", "relative_intensity": 35, "raman_active": false, "kinetic_energy": "Mg 74%", "motion": "stretches Mg–F"}, {"frequency_cm-1": 369, "symmetry": "B3g", "relative_intensity": null, "raman_active": true, "kinetic_energy": "F 100%"}, {"frequency_cm-1": 376, "symmetry": "Au", "relative_intensity": null, "raman_active": false, "kinetic_energy": "Mg 61%, F 20%, In 19%", "motion": "stretches Mg–F"}, {"frequency_cm-1": 378, "symmetry": "B1u (∥ c)", "relative_intensity": 70, "raman_active": false, "kinetic_energy": "Mg 75%", "motion": "stretches Mg–F"}, {"frequency_cm-1": 380, "symmetry": "B3u (∥ a)", "relative_intensity": 26, "raman_active": false, "kinetic_energy": "Mg 63%, F 21%, In 16%", "motion": "stretches Mg–F"}, {"frequency_cm-1": 388, "symmetry": "Ag", "relative_intensity": null, "raman_active": true, "kinetic_energy": "F 100%"}, {"frequency_cm-1": 402, "symmetry": "B2g", "relative_intensity": null, "raman_active": true, "kinetic_energy": "F 100%", "motion": "stretches Mg–F"}, {"frequency_cm-1": 406, "symmetry": "B1g", "relative_intensity": null, "raman_active": true, "kinetic_energy": "F 100%"}, {"frequency_cm-1": 411, "symmetry": "B2u (∥ b)", "relative_intensity": 3, "raman_active": false, "kinetic_energy": "F 83%, In 16%"}, {"frequency_cm-1": 418, "symmetry": "B1u (∥ c)", "relative_intensity": 78, "raman_active": false, "kinetic_energy": "F 83%, In 15%"}, {"frequency_cm-1": 454, "symmetry": "B1u (∥ c)", "relative_intensity": 22, "raman_active": false, "kinetic_energy": "Mg 86%", "motion": "stretches Mg–F"}, {"frequency_cm-1": 486, "symmetry": "B2u (∥ b)", "relative_intensity": 100, "raman_active": false, "kinetic_energy": "F 83%", "motion": "stretches Mg–F"}, {"frequency_cm-1": 497, "symmetry": "B1u (∥ c)", "relative_intensity": 17, "raman_active": false, "kinetic_energy": "F 79%", "motion": "stretches Mg–F"}, {"frequency_cm-1": 507, "symmetry": "Au", "relative_intensity": null, "raman_active": false, "kinetic_energy": "F 82%", "motion": "stretches Mg–F"}, {"frequency_cm-1": 512, "symmetry": "B3u (∥ a)", "relative_intensity": 97, "raman_active": false, "kinetic_energy": "F 80%", "motion": "stretches Mg–F"}, {"frequency_cm-1": 515, "symmetry": "B3g", "relative_intensity": null, "raman_active": true, "kinetic_energy": "F 100%"}, {"frequency_cm-1": 520, "symmetry": "B2g", "relative_intensity": null, "raman_active": true, "kinetic_energy": "F 100%", "motion": "stretches Mg–F"}, {"frequency_cm-1": 534, "symmetry": "Ag", "relative_intensity": null, "raman_active": true, "kinetic_energy": "F 100%"}, {"frequency_cm-1": 561, "symmetry": "B3u (∥ a)", "relative_intensity": 29, "raman_active": false, "kinetic_energy": "F 66%, Mg 33%", "motion": "stretches Mg–F"}]}, "structure": {"cell": {"a": 7.466, "b": 10.582, "c": 7.803}, "sites": [["Ag", "4a", 0, 0, 0], ["Ag", "4c", 0.25, 0.25, 0.25], ["Mg", "4d", 0.25, 0.25, 0.75], ["In", "4b", 0, 0, 0.5], ["F", "4e", 0, 0.25, 0.8153], ["F", "8h", 0, 0.1012, 0.269], ["F", "16j", 0.2073, 0.1191, 0.5709]], "relaxed_in": "r²SCAN", "starting_structure": "a calculated one from the Materials Cloud three-dimensional crystals database, as copied in the data set Massive Atomic Diversity"}, "ground_state": {"method": "r²SCAN", "program": "dft", "energy_above_hull_meV_per_atom": 9, "magnetic_order": "none"}, "notes_on_the_results": {"notes": ["The second strongest line, at 512 cm⁻¹, is 97% as strong as the strongest, so a small error could make them change places.", "The Born charges, as means over directions and each element's atoms, are 1.35 for Ag, 2.13 for Mg, 3.12 for In and −1.14 for F.", "The lowest vibration at Γ, at 14i cm⁻¹, is too near zero to tell whether the crystal would distort."]}, "run_times": {"this_property": ["r²SCAN DFPT Γ-point phonons, permittivity and Born charges with their ground state (22 atoms, 48 k-points, further k-points of its own for the field's response): 1.9 min on 16 vCPUs (AMD EPYC)."]}}